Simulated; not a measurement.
{"subject": "A step of wet etching: the Sn–O bond of Sn(OH)₃–OSn(OH)₃, attacked in water by HF, with 3 further water molecules", "context": "The cluster is a free molecule that stands for one site of SnO₂, with no lattice to hold it. A metal starts with at most four neighbours here, fewer than it has in many solids, and so may react far more easily than its film. Its levels include its uptake of water, which is taken to be fast, so they aren't like for like with a nonmetal's. It can take up only the case's own few waters, which it shares with any second metal, so it may still have too few. The etchant is met in dilute HF. Clusters and etchants are crossed systematically, so this needn't be a workable etch, and one step's rate isn't a film's etch rate.", "cluster_smiles": "[OH][Sn]([OH])([OH])[O:2][Sn:1]([OH])([OH])[OH]", "etchant_smiles": "[FH:3]", "numbered_atoms": "1 is the centre, 2 leaves it, and 3 or an atom like it attacks. Protons on N, O, S and halogens are free to move, so the names are of the starting forms.", "total_charge": 0, "method": {"search": "A learned potential (OrbMol-v2), with a correction for the solvent that we fitted to DFT, searched at random for the complexes, intermediates and saddles, with protons passing directly or by way of the other molecules. It kept only paths on which the named etchant breaks the named bond, though a water may bind the centre too, and which leave the cluster's other bonds whole. So an attack by another of the molecules, on another bond or on a capping group may be faster. It also left out structures with a further bridge to a metal, which can be much lower. Most of that search ran on a quicker network that we taught to copy the potential, which then refined the lowest. A second search tried more of the waters on each metal, and other ways of sharing them and their protons, at the minima and saddles of the likelier paths, and a third did so again at those that then seemed to decide the barrier. DFT converged those that seemed clearly lower, and ωB97M-V chose among them. B3LYP-D4 binds each of a metal's ligands about 10 kJ/mol more weakly than ωB97M-V. That, and its liking for H₃O⁺, were then allowed for in choosing those forms, the paths and the side wells. All structures are closed shells, so no path by way of radicals, or of the solid's own electrons and holes, was searched.", "structures_and_vibrations": "B3LYP-D4 in PySCF, in a C-PCM continuum of water with SMD's radii (but at least 2 Å for metals), then converged the lowest candidates, followed each saddle downhill to both its ends by relaxations in short steps, and gave the vibrations, by differences of its forces. Its basis is def2-SVP on H to F, and def2-TZVP on heavier atoms without the main groups' f functions, with diffuse functions on N, chalcogens and halogens. Every structure, vibration and energy here is from DFT or beyond. ", "energies": "Final energies are single points by PySCF, in the def2-TZVPD basis with density fitting, in SMD's continuum of water at 25 °C, with SMD18's radii for Br and I and at least 2 Å for each metal. Elements past Kr have def2's scalar-relativistic core potentials, and there is no other relativity, no spin–orbit coupling and no counterpoise correction. The second continuum is C-PCM, with 1.2 times the van der Waals radii (1.32 Å for H, and at least 2.4 Å for metals) and no surface tensions. The values in a vacuum are on the same structures. There most ions with two or more negative charges don't bind their last electrons, which only the basis holds in. CCSD(T) is a composite estimate of its basis limit in a vacuum, with ωB97M-V's solvation energy added: Hartree–Fock in quadruple zeta, MP2's correlation extrapolated from triple and quadruple zeta (both by PySCF), and Psi4's DLPNO-CCSD(T) less its local MP2 in triple zeta, with its normal cut-offs, but for a tight one on pairs and looser ones on triples. The bases are jun-cc-pV(n+d)Z for H, B to F and Al to Cl, cc-pwCVnZ for the d block, and aug-cc-pwCVnZ less its highest diffuse shell for the heavier p block, with core potentials from Cu on. The d block's outer cores and the heavier p block's d shells are correlated, and other cores are frozen. On 14 small reactions of ours, the local approximation was 0.014 eV (0.6% of their mean size) from canonical CCSD(T) on average, and at most 0.04 eV (3%), and bound every complex a little too weakly.", "charges_and_bond_orders": "Charges, Wiberg's bond orders (both in intrinsic atomic orbitals) and frontier levels are ωB97M-V's in SMD. Atoms are numbered by their lines in that point's own structure, and angles are in degrees.", "free_energies": "A free energy adds to each method's energy the zero-point and thermal terms of a rigid rotor and harmonic oscillator, with Grimme's free-rotor entropy for soft modes, at 1 mol/L. Each state is the lowest arrangement that was found for it, with no symmetry number or entropy of conformers, so values are for one bond. Changes of conformer and of hydrogen bonds, the moves of protons away from an intermediate's centre or within the reactants' and products' complexes, and a metal's uptake of water are all taken to be fast.", "barriers_and_rates": "The barrier is the largest rise in free energy along the path, from the separate reactants, their complex, or any intermediate that is reached before that rise's top. B3LYP-D4, with estimated thermal terms, judges which minima off the path are so reached. But where such a minimum seemed deep enough to raise the barrier, and its way in lay within about 30 kJ/mol of that top, ωB97M-V at 25 °C settles it for all methods. Every method's barrier is along the path that is lowest by ωB97M-V, which needn't be its own lowest. Rates are Eyring's, with no tunnelling or recrossing. The continuum is that of pure water at 25 °C at every temperature, which is a rough stand-in for a hot or concentrated bath, and its own entropy is counted in the energy. Bringing molecules together costs a gas's entropy here, so a barrier from the separate reactants probably grows too fast with temperature, by roughly 15 kJ/mol in 100 K, and these rates give no reliable activation energy."}, "known_errors": "These calculations missed their check against measurements, in every method. On 31 measured rates of molecules in water, ωB97M-V's barriers are 13 kJ/mol (17%) off on average, which is over a hundredfold in rate. It orders 49 of 53 clearly different pairs of molecules' rates rightly, but its differences are about as far off as the measured ones are large. Against 19 etch rates of Si, Ge and their compounds, each taken as one site's barrier, it's 27 kJ/mol (30%) off, and orders only 16 of 21 clear pairs rightly, so it doesn't predict selectivities. Its 22 activation energies are 30 kJ/mol (51%) too low on average. No molecule tested an oxidation, fluoride's attack on Si, or any bond of Si or Ge but Si–O, and nothing tested HfO₂, ZrO₂, a low-k film or any III–V compound but AlN. For metals, ωB97M-V's barriers are 15 kJ/mol (29%) too low on average for eight exchanges on dissolved Al and Ga. Against nine etch rates of metals' oxides they are 44 (54%) too low, and order only 8 of 14 clear pairs rightly. In our own tests, three new searches in place of the one, with an earlier and less thorough way of following them up, moved 102 barriers by 4 kJ/mol (6%) on average, 13 of them by over 10, and by at most 26. Converging and vibrating the structures again in a triple-zeta basis on every atom moved 21 smaller cases' barriers by 1.2 kJ/mol (1.4%) on average, and by at most 4. The forces leave out the grid's response. Adding it, on a finer grid, moved 34 structures' free energies by 0.3 kJ/mol on average (0.4% of a typical barrier), and by at most 3.", "separate_reactants": {"about": "The zero of every level is the cluster alone at 1 mol/L, and the etchant together with its waters at 1 mol/L, each in the continuum. Its metal has taken up no more water there, so the other levels include any that it then binds.", "cluster": {"centre": "Sn6", "centre's_charge": 2.04, "centre's_neighbours": [{"atoms": "Sn6–O5", "group": "O(Sn), which leaves", "length_ang": 1.967, "bond_order": 0.71, "charge": -1.03, "hydrogen_bonds_accepted": 0}, {"atoms": "Sn6–O7", "group": "OH", "length_ang": 1.975, "bond_order": 0.72, "charge": -0.91, "hydrogen_bonds_accepted": 0, "angle_from_the_leaving_atom": 105}, {"atoms": "Sn6–O8", "group": "OH", "length_ang": 1.995, "bond_order": 0.66, "charge": -0.9, "hydrogen_bonds_accepted": 1, "angle_from_the_leaving_atom": 103}, {"atoms": "Sn6–O9", "group": "OH", "length_ang": 1.979, "bond_order": 0.71, "charge": -0.91, "hydrogen_bonds_accepted": 0, "angle_from_the_leaving_atom": 114}], "highest_filled_eV": -11.376, "lowest_empty_eV": -0.592}, "etchant_with_its_waters": {"molecules": "HF + 3 H₂O", "highest_filled_eV": -11.694}}, "mechanism": "binding first: the metal takes a new group, beside its waters or in place of one, and the bond breaks afterwards", "lowest_path_found": [{"point": "the reactants' complex", "molecules": "Sn₂H₁₂O₁₀ + HF", "free_energy_at_25_C_kJ_per_mol": {"ωB97M-V": -74.2, "PBE0-D3(BJ)": -60.9, "r²SCAN-D4": -85.5, "LC-ωPBE-D3(BJ)": -72.0, "ωB97M-V in C-PCM": -82.5}, "energy_without_thermal_terms_by_ωB97M-V_kJ_per_mol": -144.7, "centre": "Sn6", "centre's_charge": 1.98, "centre's_neighbours": [{"atoms": "Sn6–O5", "group": "OH(Sn), which leaves", "length_ang": 2.124, "bond_order": 0.43, "charge": -0.86, "hydrogen_bonds_accepted": 0}, {"atoms": "Sn6–O7", "group": "OH₂", "length_ang": 2.184, "bond_order": 0.35, "charge": -0.72, "hydrogen_bonds_accepted": 0, "angle_from_the_leaving_atom": 85}, {"atoms": "Sn6–O8", "group": "OH", "length_ang": 2.081, "bond_order": 0.49, "charge": -0.84, "hydrogen_bonds_accepted": 1, "angle_from_the_leaving_atom": 87}, {"atoms": "Sn6–O9", "group": "OH", "length_ang": 2.011, "bond_order": 0.63, "charge": -0.95, "hydrogen_bonds_accepted": 0, "angle_from_the_leaving_atom": 168}, {"atoms": "Sn6–O11", "group": "OH₂", "length_ang": 2.194, "bond_order": 0.34, "charge": -0.72, "hydrogen_bonds_accepted": 0, "angle_from_the_leaving_atom": 85}, {"atoms": "Sn6–O13", "group": "OH", "length_ang": 2.013, "bond_order": 0.63, "charge": -0.95, "hydrogen_bonds_accepted": 0, "angle_from_the_leaving_atom": 93}]}, {"point": "saddle 1", "what": "Between the two ends of its descents, Sn6–F10 forms, H24 moves from F10 to O12 and H25 moves from O3 to O13.", "unstable_mode_per_cm": "46i", "that_mode_mostly_changes": ["Sn6–F10"], "free_energy_at_25_C_kJ_per_mol": {"ωB97M-V": -57.3, "PBE0-D3(BJ)": -37.4, "r²SCAN-D4": -63.9, "LC-ωPBE-D3(BJ)": -52.2, "ωB97M-V in C-PCM": -58.9}, "energy_without_thermal_terms_by_ωB97M-V_kJ_per_mol": -125.2, "centre": "Sn6", "centre's_charge": 1.97, "centre's_neighbours": [{"atoms": "Sn6–O5", "group": "OH(Sn), which leaves", "length_ang": 2.178, "bond_order": 0.37, "charge": -0.85, "hydrogen_bonds_accepted": 0}, {"atoms": "Sn6–O7", "group": "OH", "length_ang": 2.023, "bond_order": 0.62, "charge": -0.96, "hydrogen_bonds_accepted": 0, "angle_from_the_leaving_atom": 172}, {"atoms": "Sn6–O8", "group": "OH", "length_ang": 2.004, "bond_order": 0.64, "charge": -0.95, "hydrogen_bonds_accepted": 0, "angle_from_the_leaving_atom": 91}, {"atoms": "Sn6–O9", "group": "OH", "length_ang": 2.002, "bond_order": 0.65, "charge": -0.94, "hydrogen_bonds_accepted": 0, "angle_from_the_leaving_atom": 88}, {"atoms": "Sn6–F10", "group": "FH", "length_ang": 3.112, "bond_order": 0.05, "charge": -0.58, "hydrogen_bonds_accepted": 0, "angle_from_the_leaving_atom": 89}, {"atoms": "Sn6–O13", "group": "OH", "length_ang": 2.035, "bond_order": 0.56, "charge": -0.87, "hydrogen_bonds_accepted": 1, "angle_from_the_leaving_atom": 82}], "other_changing_bonds": [{"atoms": "O3–H25", "length_ang": 1.034, "bond_order": 0.64}, {"atoms": "F10–H24", "length_ang": 1.018, "bond_order": 0.55}, {"atoms": "O12–H24", "length_ang": 1.396, "bond_order": 0.27}, {"atoms": "O13–H25", "length_ang": 1.51, "bond_order": 0.19}]}, {"point": "intermediate 1", "what": "an intermediate with the bond whole, and a new group other than water on the metal", "molecules": "Sn₂H₁₃O₁₀F", "free_energy_at_25_C_kJ_per_mol": {"ωB97M-V": -115.9, "PBE0-D3(BJ)": -92.3, "r²SCAN-D4": -124.1, "LC-ωPBE-D3(BJ)": -110.7, "ωB97M-V in C-PCM": -121.8}, "energy_without_thermal_terms_by_ωB97M-V_kJ_per_mol": -190.7, "centre": "Sn6", "centre's_charge": 2.0, "centre's_neighbours": [{"atoms": "Sn6–O5", "group": "OH(Sn), which leaves", "length_ang": 2.154, "bond_order": 0.38, "charge": -0.86, "hydrogen_bonds_accepted": 0}, {"atoms": "Sn6–O7", "group": "OH₂", "length_ang": 2.224, "bond_order": 0.32, "charge": -0.73, "hydrogen_bonds_accepted": 0, "angle_from_the_leaving_atom": 85}, {"atoms": "Sn6–O8", "group": "OH", "length_ang": 2.026, "bond_order": 0.6, "charge": -0.97, "hydrogen_bonds_accepted": 0, "angle_from_the_leaving_atom": 93}, {"atoms": "Sn6–O9", "group": "OH", "length_ang": 2.062, "bond_order": 0.51, "charge": -0.87, "hydrogen_bonds_accepted": 1, "angle_from_the_leaving_atom": 87}, {"atoms": "Sn6–F10", "group": "F", "length_ang": 2.017, "bond_order": 0.46, "charge": -0.69, "hydrogen_bonds_accepted": 0, "angle_from_the_leaving_atom": 170}, {"atoms": "Sn6–O13", "group": "OH", "length_ang": 2.023, "bond_order": 0.61, "charge": -0.96, "hydrogen_bonds_accepted": 0, "angle_from_the_leaving_atom": 91}]}, {"point": "saddle 2", "what": "Between the two ends of its descents, Sn6–O5 breaks.", "unstable_mode_per_cm": "57i", "that_mode_mostly_changes": ["O5–Sn6"], "free_energy_at_25_C_kJ_per_mol": {"ωB97M-V": -67.0, "PBE0-D3(BJ)": -48.4, "r²SCAN-D4": -75.7, "LC-ωPBE-D3(BJ)": -61.8, "ωB97M-V in C-PCM": -78.0}, "energy_without_thermal_terms_by_ωB97M-V_kJ_per_mol": -144.0, "centre": "Sn6", "centre's_charge": 2.02, "centre's_neighbours": [{"atoms": "Sn6–O5", "group": "OH(Sn), which leaves", "length_ang": 3.132, "bond_order": 0.05, "charge": -0.9, "hydrogen_bonds_accepted": 1}, {"atoms": "Sn6–O7", "group": "OH₂", "length_ang": 2.18, "bond_order": 0.35, "charge": -0.74, "hydrogen_bonds_accepted": 0, "angle_from_the_leaving_atom": 81}, {"atoms": "Sn6–O8", "group": "OH", "length_ang": 1.99, "bond_order": 0.68, "charge": -0.94, "hydrogen_bonds_accepted": 0, "angle_from_the_leaving_atom": 165}, {"atoms": "Sn6–O9", "group": "OH", "length_ang": 2.014, "bond_order": 0.59, "charge": -0.87, "hydrogen_bonds_accepted": 1, "angle_from_the_leaving_atom": 76}, {"atoms": "Sn6–F10", "group": "F", "length_ang": 2.021, "bond_order": 0.46, "charge": -0.68, "hydrogen_bonds_accepted": 0, "angle_from_the_leaving_atom": 97}, {"atoms": "Sn6–O13", "group": "OH", "length_ang": 1.981, "bond_order": 0.69, "charge": -0.95, "hydrogen_bonds_accepted": 0, "angle_from_the_leaving_atom": 58}]}, {"point": "the products' complex", "molecules": "SnH₇O₅F + SnH₆O₅", "free_energy_at_25_C_kJ_per_mol": {"ωB97M-V": -85.3, "PBE0-D3(BJ)": -69.5, "r²SCAN-D4": -95.1, "LC-ωPBE-D3(BJ)": -82.2, "ωB97M-V in C-PCM": -88.9}, "energy_without_thermal_terms_by_ωB97M-V_kJ_per_mol": -159.8, "centre": "Sn6", "centre's_charge": 2.0, "centre's_neighbours": [{"atoms": "Sn6–O5", "group": "OH(Sn), which leaves", "length_ang": 4.208, "bond_order": 0, "charge": -0.87, "hydrogen_bonds_accepted": 1}, {"atoms": "Sn6–O7", "group": "OH₂", "length_ang": 2.195, "bond_order": 0.33, "charge": -0.73, "hydrogen_bonds_accepted": 0}, {"atoms": "Sn6–O8", "group": "OH", "length_ang": 2.025, "bond_order": 0.61, "charge": -0.97, "hydrogen_bonds_accepted": 0}, {"atoms": "Sn6–O9", "group": "OH", "length_ang": 2.045, "bond_order": 0.54, "charge": -0.87, "hydrogen_bonds_accepted": 1}, {"atoms": "Sn6–F10", "group": "F", "length_ang": 2.02, "bond_order": 0.45, "charge": -0.69, "hydrogen_bonds_accepted": 0}, {"atoms": "Sn6–O11", "group": "OH", "length_ang": 2.018, "bond_order": 0.61, "charge": -0.96, "hydrogen_bonds_accepted": 0}, {"atoms": "Sn6–O13", "group": "OH₂", "length_ang": 2.204, "bond_order": 0.33, "charge": -0.72, "hydrogen_bonds_accepted": 0}]}], "barrier": {"at_25_C_kJ_per_mol": {"ωB97M-V": 48.9, "PBE0-D3(BJ)": 43.9, "r²SCAN-D4": 48.4, "LC-ωPBE-D3(BJ)": 48.9, "ωB97M-V in C-PCM": 43.8}, "range_over_the_methods_kJ_per_mol": 5.1, "that_range_as_percent_of_ωB97M-V's_barrier": 10, "by_ωB97M-V_it_runs": "from intermediate 1 to saddle 2", "its_parts_by_ωB97M-V_kJ_per_mol": {"energy_in_a_vacuum": 20.1, "the_continuum": 26.6, "zero_point_energy": -0.1, "thermal_enthalpy": -2.5, "minus_T_times_entropy": 4.8}, "the_same_rise_by_the_structures'_B3LYP-D4_kJ_per_mol": 45.6}, "rates": [{"celsius": 25, "barrier_by_ωB97M-V_kJ_per_mol": 48.9, "log10_of_the_rate_per_second_with_1_mol_per_L_of_etchant": {"ωB97M-V": 4.2, "PBE0-D3(BJ)": 5.1, "r²SCAN-D4": 4.3, "LC-ωPBE-D3(BJ)": 4.2, "ωB97M-V in C-PCM": 5.1}}, {"celsius": 80, "barrier_by_ωB97M-V_kJ_per_mol": 49.8, "log10_of_the_rate_per_second_with_1_mol_per_L_of_etchant": {"ωB97M-V": 5.5, "PBE0-D3(BJ)": 6.2, "r²SCAN-D4": 5.6, "LC-ωPBE-D3(BJ)": 5.5, "ωB97M-V in C-PCM": 6.2}}], "net_reaction": {"about": "That bond's reaction with the neutral reagent, between separate molecules in the continuum with no explicit water, each at 1 mol/L but for water, which is pure. Against eight measured equilibria, ωB97M-V's net reactions are 28 kJ/mol (109%) too favourable for the four in which HF replaces a borate's OH, and 6 (47%) off on average for the rest. Against the NBS tables (Wagman et al., J. Phys. Chem. Ref. Data 11, Suppl. 2, 1982), ωB97M-V in SMD hydrates a lone HF 14 kJ/mol (43%) too weakly, and a water 4 kJ/mol (16%) too strongly, which by itself makes the side with HF too high.", "smiles": "F + [OH][Sn]([OH])([OH])[O][Sn]([OH])([OH])[OH] >> [OH][Sn]([OH])([OH])[F] + [OH][Sn]([OH])([OH])[OH]", "free_energy_at_25_C_kJ_per_mol": {"ωB97M-V": -36.4, "PBE0-D3(BJ)": -34.4, "r²SCAN-D4": -37.4, "LC-ωPBE-D3(BJ)": -36.9, "CCSD(T)": -28.8, "ωB97M-V in C-PCM": -29.8}, "energy_without_thermal_terms_by_ωB97M-V_kJ_per_mol": -13.9}, "other_saddles_or_held_points": {"about": "These are the structures' own B3LYP-D4 energies, with no thermal terms, above the reactants' complex. None is on the paths above.", "list": [{"between": ["the products' complex", "an intermediate with the bond whole, and a new group other than water on the metal"], "is_a_saddle": true, "energy_kJ_per_mol": 15.0, "changing_bonds_ang": ["Sn–O 2.34", "O–Sn 2.73"]}, {"between": ["intermediate 1", "an intermediate with the bond whole, and a new group other than water on the metal"], "is_a_saddle": true, "energy_kJ_per_mol": 18.2, "changing_bonds_ang": ["O–H 1.21", "O–H 1.21"]}]}, "starts_in_the_search": 11354, "series": ["M(OH)₃–OM(OH)₃, in which what changes is the element M", "Sn(OH)₃ bound to a metal through O, in which what changes is the group that leaves", "Sn(OH)₃–OSn(OH)₃ with each etchant"], "structures_ang": {"the separate cluster": ["O -0.421 2.334 -2.634", "Sn 0.180 0.632 -1.827", "O -1.184 -0.805 -1.900", "O 1.748 0.266 -2.974", "O 0.705 0.895 0.064", "Sn 0.072 -0.106 1.635", "O -0.636 1.274 2.857", "O -1.339 -1.302 0.886", "O 1.493 -1.067 2.622", "H -1.204 2.687 -2.177", "H -1.347 -1.128 -0.982", "H 2.152 -0.593 -2.761", "H -0.697 0.946 3.771", "H -1.331 -2.187 1.290", "H 1.810 -1.846 2.132"], "the reactants' complex": ["O 3.414 1.599 1.620", "Sn 1.570 1.191 0.879", "O 2.126 0.874 -1.040", "O 1.227 -0.502 1.935", "O -0.393 0.832 0.088", "Sn -1.307 -0.791 -0.931", "O -0.288 -2.029 0.552", "O -2.889 -0.610 0.408", "O -1.850 -2.553 -1.734", "F -2.659 1.423 1.611", "O 0.605 -0.937 -1.996", "O 0.804 2.932 1.476", "O -2.120 0.397 -2.337", "H 4.032 0.868 1.460", "H 3.090 0.802 -1.136", "H 2.019 -0.829 2.393", "H 0.191 -2.792 0.186", "H -2.960 -1.375 1.003", "H -2.490 -2.417 -2.451", "H -1.068 1.264 0.656", "H 0.503 -0.863 -2.960", "H 1.289 -0.231 -1.708", "H 1.475 3.442 1.959", "H -2.825 0.497 1.123", "H 0.365 -1.512 1.148", "H -1.860 1.322 -2.203"], "saddle 1": ["O -2.926 0.969 0.630", "Sn -1.359 0.618 -0.578", "O -1.348 -1.460 0.090", "O -1.307 2.475 -1.354", "O 0.106 0.870 0.909", "Sn 2.002 -0.119 1.322", "O 3.743 -1.143 1.426", "O 2.058 0.691 3.155", "O 2.836 1.075 -0.052", "F 1.807 -1.524 -1.448", "O -2.878 -0.165 -2.048", "O -0.027 -0.047 -1.984", "O 0.797 -1.756 1.407", "H -3.075 0.223 1.234", "H -1.437 -2.117 -0.621", "H -1.958 3.050 -0.921", "H 3.684 -1.871 2.065", "H 1.225 1.141 3.371", "H 2.156 1.622 -0.476", "H 0.123 1.791 1.219", "H -3.756 0.249 -1.983", "H -2.614 -0.109 -2.984", "H 0.302 0.686 -2.530", "H 1.033 -0.901 -1.671", "H -0.483 -1.681 0.610", "H 1.296 -2.567 1.216"], "intermediate 1": ["O -0.374 -1.199 2.759", "Sn -0.061 0.431 1.615", "O -0.009 2.036 0.365", "O 0.453 1.584 3.190", "O -0.652 -0.632 -0.121", "Sn 0.109 -0.842 -2.124", "O 0.272 1.375 -2.082", "O 0.005 -2.865 -2.058", "O 1.998 -0.771 -1.299", "F 0.869 -0.702 -3.987", "O 1.985 -0.056 1.099", "O -2.256 0.892 1.829", "O -1.752 -0.626 -2.889", "H -0.444 -2.007 2.226", "H 0.557 2.744 0.710", "H 0.487 1.058 4.004", "H 0.175 1.729 -1.124", "H 0.842 -3.236 -1.738", "H 2.604 -0.232 -1.830", "H -1.288 -1.337 0.082", "H 2.376 -0.751 1.656", "H 2.060 -0.370 0.098", "H -2.482 1.836 1.755", "H -0.423 1.804 -2.610", "H -2.389 -0.441 -2.182", "H -2.664 0.579 2.656"], "saddle 2": ["O -0.395 -1.208 3.050", "Sn -0.261 0.276 1.673", "O -0.455 1.744 0.243", "O 0.593 1.660 2.889", "O -1.060 -0.955 0.268", "Sn 0.163 -0.831 -2.613", "O 0.546 1.228 -2.004", "O 0.729 -0.269 -4.436", "O 1.725 -1.281 -1.423", "F -0.070 -2.788 -3.057", "O 1.724 -0.336 0.969", "O -2.366 0.890 2.289", "O -1.762 -0.512 -2.270", "H -0.080 -0.916 3.920", "H -0.150 2.602 0.575", "H 0.827 1.280 3.750", "H 1.486 1.474 -1.990", "H 0.766 -1.029 -5.039", "H 1.887 -2.239 -1.412", "H -1.155 -1.862 0.595", "H 1.743 -0.705 0.017", "H 2.411 0.349 1.031", "H -2.599 1.815 2.095", "H 0.152 1.470 -1.063", "H -1.824 -0.609 -1.288", "H -2.575 0.751 3.230"], "the products' complex": ["O -1.668 -0.568 1.396", "Sn -0.965 -2.288 0.258", "O -1.493 -1.105 -1.291", "O -0.448 -3.940 -0.791", "O 0.854 -1.767 0.956", "Sn 0.752 2.250 -0.292", "O 1.546 0.712 1.058", "O 1.217 3.712 1.029", "O -1.024 1.722 0.573", "F -0.214 3.418 -1.628", "O 2.542 2.345 -1.219", "O -2.237 -3.270 1.433", "O 0.462 0.571 -1.691", "H -1.494 -0.600 2.351", "H -1.595 -1.629 -2.103", "H 0.173 -3.728 -1.507", "H 1.262 -0.264 0.969", "H 0.478 3.873 1.637", "H -1.773 2.070 0.062", "H 1.554 -2.343 0.604", "H 2.985 3.177 -0.990", "H -1.372 0.370 1.056", "H -2.213 -4.219 1.225", "H 0.496 0.819 -2.630", "H 2.517 0.716 1.098", "H -0.342 -0.034 -1.564"]}, "run_times": ["search by a learned potential (OrbMol-v2) plus a model of solvation (26 atoms): 533 s on 32 vCPUs (Intel Xeon).", "convergence of saddles, with the descents to their ends, by B3LYP-D4 in C-PCM water, in PySCF, 5 runs (26 atoms): 705 to 1,065 s each on 16 vCPUs (AMD EPYC, Intel Xeon).", "relaxation of the lowest candidates by B3LYP-D4 in C-PCM water, in PySCF, 3 runs (26 atoms): 483 to 880 s each on 16 vCPUs (AMD EPYC, Intel Xeon).", "search by a learned potential (OrbMol-v2) plus a model of solvation, 5 runs (11 to 26 atoms): 125 to 1,392 s each on 16 vCPUs (AMD EPYC, Intel Xeon).", "vibrations by B3LYP-D4 in C-PCM water, in PySCF, 5 runs (26 atoms): 552 to 680 s each on 32 vCPUs (AMD EPYC, Intel Xeon).", "def2-TZVPD single points in PySCF, in four functionals in SMD water, and in ωB97M-V also in C-PCM and a vacuum, 7 runs (26 atoms): 620 to 958 s each on 8 vCPUs (AMD EPYC).", "relaxation of the lowest candidates by B3LYP-D4 in C-PCM water, in PySCF (15 atoms): 288 s on 8 vCPUs (AMD EPYC).", "vibrations by B3LYP-D4 in C-PCM water, in PySCF (15 atoms): 254 s on 16 vCPUs (AMD EPYC).", "relaxation of the lowest candidates by B3LYP-D4 in C-PCM water, in PySCF, 8 runs (2 to 11 atoms): 12 to 130 s each on 4 vCPUs (AMD EPYC, Intel Xeon).", "vibrations by B3LYP-D4 in C-PCM water, in PySCF, 5 runs (2 to 11 atoms): 7 to 149 s each on 4 vCPUs (AMD EPYC, Intel Xeon).", "def2-TZVPD single points in PySCF, in four functionals in SMD water, and in ωB97M-V also in C-PCM and a vacuum, 6 runs (2 to 15 atoms): 11 to 378 s each on 4 vCPUs (AMD EPYC, Intel Xeon).", "search by a learned potential (OrbMol-v2) plus a model of solvation, 3 runs (2 to 9 atoms): 11 to 213 s each on 4 vCPUs (AMD EPYC)."]}